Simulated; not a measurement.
{"formula": "Hf2InC", "space_group": "P6_3/mmc", "property": "relaxed structure and ground state", "method": {"name": "r²SCAN+D3", "program": "dft", "in_general": "The crystal is relaxed with density functional theory in a plane-wave PAW code, using r²SCAN+D3, with spin. That is r²SCAN, a meta-GGA functional, with the D3(BJ) correction for dispersion forces. DFT starts from a learned potential's guess (PET-MAD or PET-OMat) where that lies near the starting structure, and from the starting structure too where the guess goes far. A few collinear magnetic orders are tried wherever a moment survives, and the relaxation keeps the starting symmetry unless such an order lowers it. All this is at 0 K, for perfectly ordered crystals, without zero-point energy, spin–orbit coupling or a Hubbard U. D3 adds an attraction between pairs of atoms, whose strength goes by their elements and their numbers of neighbours. It is used with Becke–Johnson damping and without its three-body term. D4 has one, but its pair terms differ too, since they depend on charges and have other fitted numbers. In the binding between layers, chains or molecules, that difference outweighed the triples in about half of 38 crystals that we compared. For some elements the pairs' strength can change abruptly with the number of neighbours, which put steps of up to 75 meV per atom in the energies of their measured crystals as we scaled the cells. Such steps turned up with Cr, Mn, Fe, Co, Ni, Ge, Mo, Tc, Ru, Pd, In, Sn, W, Re, Tl and Pb, though seldom with some of them."}, "notes": ["The dispersion term of r²SCAN+D3 can change abruptly with an atom's number of neighbours. As we scaled measured crystals' cells, this put steps of up to 5 meV per atom in the energies of some with In. We didn't check this crystal or its elements' references for such a step. One could make its cell and energy wrong."], "values": {"volume_Å3_per_atom": 17.37, "density_g_per_cm3": 11.56, "formation_energy_eV_per_atom": -0.836, "band_gap_eV": 0.0, "magnetic_order": "none"}, "structure": {"cell": {"a": 3.302, "c": 14.721}, "sites": [["Hf", "4f", "1/3", "2/3", 0.5828], ["In", "2c", "1/3", "2/3", 0.25], ["C", "2a", 0, 0, 0]], "relaxed_in": "r²SCAN+D3", "starting_structure": "a calculated one from the Materials Project", "before_relaxation": {"space_group": "P6_3/mmc", "cell": {"a": 3.31, "c": 14.773}, "sites": [["Hf", "4f", "1/3", "2/3", 0.5823], ["In", "2c", "1/3", "2/3", 0.25], ["C", "2a", 0, 0, 0]]}}, "notes_on_the_results": {"notes": ["Relaxed Hf₂InC: space group P6_3/mmc, 8 atoms in the primitive cell, 17.37 Å³ per atom, 11.56 g/cm³", "Neighbours: Hf has 3 C at 2.26 Å, 9 Hf (3 at 3.09 and 6 at 3.30 Å) and 3 In at 3.11 Å. In has 6 Hf at 3.11 Å and 6 In at 3.30 Å [anticuboctahedron]. C has 6 Hf at 2.26 Å [CHf₆ octahedron, angles 86 to 94°].", "Formation energy: −0.836 eV per atom, from hcp Hf (space group P6_3/mmc), fcc In (space group Fm-3m, not its usual form) and graphite (space group P6_3/mmc).", "Magnetism: no moments. No lower state came from starting with parallel spins.", "Band gap (r²SCAN+D3): none, so it is a metal. The density of states at the Fermi level, averaged over about 0.1 eV, is 0.23 per eV per atom."]}, "run_times": {"this_calculation": ["r²SCAN+D3 single point, 5 runs (8 atoms): from 6 s (363 k-points, light settings) to 17 s (363 k-points, spin-polarised, light settings) on 4 vCPUs, summing to 60 s.", "r²SCAN+D3 relaxation (8 atoms, 363 k-points, 5 steps): 21 s on 4 vCPUs (Intel Xeon).", "r²SCAN+D3 single point with band energies (8 atoms, 432 k-points, bands at 150 k-points): 32 s on 4 vCPUs (Intel Xeon).", "s-dftd3, D3 dispersion energies at several volumes (8 atoms): 1 s on 4 vCPUs (AMD EPYC).", "Together these used 7.6 vCPU-minutes."]}}